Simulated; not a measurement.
{"formula": "CaYSn2", "space_group": "Pmc2_1", "property": "Bader charges", "method": {"name": "r²SCAN, with Bader's analysis of the density", "program": "our DFT code", "known_error": "In our tests on over 100 crystals, our DFT code's and VASP's mean charges of an element differed by 0.01 e in the median, and by about 0.3 e at most, in perchlorates, where our DFT code's match a calculation with all the electrons."}, "notes": ["A Bader charge is not an oxidation state: in a salt it's usually smaller, and in an alloy it also counts how the atoms share the space.", "Our own script averages the atoms' charges, and gives any maximum of the density on a bond between two like atoms of a non-metal or metalloid to those atoms.", "Electrons between the atoms, as in an electride, count as an atom's unless the density has a maximum there.", "The values leave out spin–orbit coupling."], "values": {"mean_charges_e": {"Ca": 1.34, "Y": 1.53, "Sn": -1.43}, "mean_basin_volumes_Å3": {"Ca": 15.3, "Y": 19.6, "Sn": 39.8}}, "structure": {"cell": {"a": 4.272, "b": 6.194, "c": 8.657}, "sites": [["Ca", "2a", 0, 0.1227, 0], ["Y", "2b", 0.5, 0.3681, 0.3625], ["Sn", "2a", 0, 0.4118, 0.6356], ["Sn", "2b", 0.5, 0.1123, 0.7245]], "relaxed_in": "r²SCAN", "starting_structure": "a calculated one from the Alexandria database"}, "ground_state": {"method": "r²SCAN", "program": "our DFT code", "energy_above_hull_meV_per_atom": 59, "magnetic_order": "none"}, "run_times": {"this_property": ["Our DFT code, r²SCAN single point with Bader charges (8 atoms, 384 k-points): 47 s on 4 vCPUs (Intel Xeon)."]}}